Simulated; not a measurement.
{"formula": "BaSr3Ti4O12", "space_group": "I4mm", "property": "surface energy and band edges", "of": {"face": "(1 0 1)", "terminations": ["half a plane of O, with Sr2Ti2O2 at 1.32 Å beneath it as cut", "half a plane of O, with BaSrTi2O2 at 1.44 Å beneath it as cut"]}, "method": {"name": "r²SCAN on a slab", "program": "dft"}, "notes": ["Those differ slightly, which adds to the error of any difference between the runs, and can by itself fail a check.", "The cut leaves half of one plane on each side, and a face that ends in a whole plane can have very different values.", "The slab's two sides differ, so its energy and stress are their means, and any pair of numbers is in the order of the terminations.", "The slab is bare and stoichiometric. A learned potential (PET-OMat) chose its cut.", "The remaining notes are on the crystal's structure and ground state.", "The gap in r²SCAN is typically 20 to 30% too narrow, by our tests."], "caution": "Some of these results are doubtful; see the notes after them.", "values": {"mean_surface_energy_J_per_m2": null, "ionisation_energy_eV": null, "electron_affinity_eV": null}, "structure": {"cell": {"a": 7.844, "c": 7.927}, "sites": [["Ba", "2a", 0, 0, 0.0004], ["Sr", "2a", 0, 0, 0.4955], ["Sr", "4b", 0, 0.5, 0.4962], ["Ti", "8c", 0.2497, 0.2497, 0.744], ["O", "8c", 0.2472, 0.2472, 0.5089], ["O", "8d", 0.2512, 0, 0.2589], ["O", "8d", 0.2527, 0, 0.7565]], "relaxed_in": "r²SCAN", "starting_structure": "an ordered model of a disordered alloy, made by putting other elements into a structure from the Materials Project or the Crystallography Open Database and relaxing it with the learned potential PET-OMat", "slab": {"atoms": 60, "thickness_A": 16.7, "surface_cell": {"a": 6.82, "b": 6.82, "gamma": 70.2}}}, "ground_state": {"method": "r²SCAN", "program": "dft", "energy_above_hull_meV_per_atom": 5, "magnetic_order": "none"}, "notes_on_the_results": {"notes": ["As cut, the slab has an electric field inside, from a polar cut or from charge that passes between its sides, and it wasn't relaxed. Another termination of this face needn't have one. Such a field tilts a slab's levels, and makes its energy depend on its thickness. So its figures are unreliable, and none is given as a value.", "The cut breaks 20.6 Sr–O (2.71 to 2.83 Å), 9.1 Ti–O (1.97 to 2.10 Å) and 6.9 Ba–O (2.81 to 2.84 Å) bonds per nm², for the two new faces together."], "on_the_method": {"known_error": "None applies, since it gives no value."}}, "run_times": {"this_property": ["The learned potential PET-OMat, first guess at the structure, which DFT may not use (20 atoms): 9 s on 4 vCPUs (Intel Xeon).", "The learned potential PET-OMat, screening and relaxations of candidate slabs, 5 runs (at most 128 atoms): from 66 s (1 face) to 5.2 min (13 faces) on 16 vCPUs, summing to 11 min.", "r²SCAN single point, 16 runs: from 22 s (60 atoms, 9 k-points, cell with vacuum) to 2.6 min (60 atoms, 64 k-points, cell with vacuum) on 16 vCPUs (AMD EPYC), summing to 14 min.", "r²SCAN single point, 7 runs: from 12 s (20 atoms, 45 k-points) to 46 s (60 atoms, 4 k-points, cell with vacuum) on 4 vCPUs (AMD EPYC), summing to 3.1 min.", "r²SCAN relaxation in a fixed cell, 6 runs (9 k-points, cell with vacuum): from 40 s (60 atoms, 7 steps) to 1.8 min (100 atoms, 8 steps) on 16 vCPUs (AMD EPYC), summing to 6.5 min.", "r²SCAN single point with band energies, 3 runs (9 k-points, cell with vacuum): from 62 s (60 atoms, bands at 20 k-points) to 2.3 min (100 atoms, bands at 16 k-points) on 16 vCPUs (AMD EPYC), summing to 5.1 min.", "r²SCAN single point with band energies, 2 runs (20 atoms, bands at 1 k-point): 12 s (3×3×3 k-mesh) and 13 s (32 k-points) on 4 vCPUs (AMD EPYC).", "HSE06 single point (20 atoms, 32 k-points): 15 s on 16 vCPUs (AMD EPYC).", "HSE06 single point, 3 runs (4 k-points, cell with vacuum): from 7.0 min (40 atoms) to 16 min (60 atoms) on 16 vCPUs (AMD EPYC), summing to 36 min.", "r²SCAN single point, 2 runs (100 atoms, cell with vacuum): 2.5 min (9 k-points) and 5.3 min (49 k-points) on 16 vCPUs (AMD EPYC).", "Together these used 22 vCPU-hours.", "These runs were for 7 cuts of its faces together."]}}